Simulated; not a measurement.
{"formula": "K7Au3O2", "space_group": "I4/mmm", "property": "spin–orbit splittings at the band edges", "method": {"name": "r²SCAN with spin–orbit coupling", "program": "dft", "known_error": "In our tests on 11 semiconductors with no atom heavier than tellurium, r²SCAN's split-off energies were typically 5% under the measured ones (in Carrier and Wei, arXiv:cond-mat/0403409), while its gaps are usually too narrow, and its spin splittings have had only one test against measurement (Sakano et al., arXiv:1205.3005)."}, "notes": ["The bands, and so the gap, were made self-consistent with spin–orbit coupling, with no atom moved.", "The crystal has an inversion, which with time reversal keeps every level twofold, so no band's spins are split.", "Coordinates of k are in the reciprocal axes of the conventional cell.", "The remaining notes are on the crystal's structure and ground state.", "In an intermetallic compound, boride, carbide or silicide of a transition metal, the gap in r²SCAN can be too wide as well as too narrow."], "structure": {"cell": {"a": 5.206, "c": 26.948}, "sites": [["K", "2a", 0, 0, 0], ["K", "4e", 0, 0, 0.1922], ["K", "8g", 0, 0.5, 0.0957], ["Au", "2b", 0, 0, 0.5], ["Au", "4e", 0, 0, 0.317], ["O", "4e", 0, 0, 0.0978]], "relaxed_in": "r²SCAN", "starting_structure": "a calculated one from the Alexandria database"}, "values": {"r²SCAN_gap_without_the_coupling_eV": 0.82, "r²SCAN_gap_with_the_coupling_eV": 0.76, "valence_top_at": "zone-boundary point k = (0, 0, 1)", "conduction_bottom_at": "zone-boundary point k = (0.5, 0, 0.5)", "valence_spin_splitting_meV": 0, "valence_spin_splitting_coefficient_α_eV_Å": 0, "conduction_spin_splitting_meV": 0, "conduction_spin_splitting_coefficient_α_eV_Å": 0}, "ground_state": {"method": "r²SCAN", "program": "dft", "energy_above_hull_meV_per_atom": 20, "magnetic_order": "none"}, "notes_on_the_results": {"notes": ["Without the coupling, neither edge is a threefold level that lies clear of the other bands, so no split-off energy is given."]}, "run_times": {"this_property": ["r²SCAN+SOC single point with band energies (12 atoms, 49 k-points, with a search for the band edges over many further k-points): 20 s on 16 vCPUs (Intel Xeon)."]}}